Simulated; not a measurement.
{"formula": "Ca2LaTaO6", "space_group": "Pc", "property": "band gap under pressure", "method": {"name": "r²SCAN, from cells of slightly less and more volume with the shape and atoms relaxed, at 0 K", "program": "dft", "known_error": "In our tests of r²SCAN on nine mostly stiff crystals without moments, the gap's dE/d ln V was on average 1.0 eV from the measured one and its dE/dP 7 meV per GPa, though a soft crystal's error per GPa can be many times that."}, "notes": ["The slopes leave out spin–orbit coupling, which can change them.", "The remaining notes are on the crystal's structure and ground state.", "In a wide-gap oxide of Ti, V, Nb, Ta, Mo or W, the gap in r²SCAN is typically 0 to 15% below the measured edge of absorption, by our tests."], "caution": "Some of these results are doubtful; see the notes after them.", "values": {"gap_slope_with_pressure_meV_per_GPa": 6.3, "gap_slope_with_log_volume_eV": -0.89, "least_direct_gap_slope_with_log_volume_eV": -0.59, "hydrostatic_bulk_modulus_GPa": 140}, "structure": {"cell": {"a": 5.661, "b": 5.901, "c": 9.926, "beta": 124.64}, "sites": [["Ca", "2a", 0, 0.1954, 0], ["Ca", "2a", 0.2287, 0.2478, 0.7458], ["La", "2a", 0.4611, 0.3029, 0.4909], ["Ta", "2a", 0.7268, 0.2476, 0.2435], ["O", "2a", 0.0669, 0.068, 0.2984], ["O", "2a", 0.3899, 0.4278, 0.1931], ["O", "2a", 0.4829, 0.0307, 0.6759], ["O", "2a", 0.6167, 0.2979, 0.0162], ["O", "2a", 0.8459, 0.1951, 0.4742], ["O", "2a", 0.9691, 0.4708, 0.8132]], "relaxed_in": "r²SCAN", "starting_structure": "a calculated one from the Materials Project"}, "ground_state": {"method": "r²SCAN", "program": "dft", "energy_above_hull_meV_per_atom": 0, "band_gap_eV": 4.56, "band_gap_with_spin_orbit_eV": 4.53, "magnetic_order": "none"}, "notes_on_the_results": {"notes": ["With 2% less and more volume (steps of 0.02 in ln V), and the shape and atoms relaxed, the pressure changes by +2.93 and −2.66 GPa, which is a bulk modulus of 140 GPa. Each 1% of volume changes a by 0.30%, b by 0.30% and c by 0.38%, and the angles too.", "The r²SCAN gap changes by +17 meV when squeezed and by −18 meV when stretched, so dE/d ln V is −0.89 eV and dE/dP is 6.3 meV per GPa.", "The least direct gap changes by +11 meV when squeezed and by −13 meV when stretched, so its dE/d ln V is −0.59 eV and its dE/dP is 4.2 meV per GPa.", "A slope of under 1 eV in the volume is within the method's error, so even its sign is unsure."]}, "run_times": {"this_property": ["r²SCAN relaxation in a fixed cell, 9 runs (20 atoms, 150 k-points): from 23 s (3 steps) to 50 s (5 steps) on 16 vCPUs (AMD EPYC), summing to 5.7 min.", "r²SCAN single point with band energies, 3 runs (20 atoms, 36 k-points): from 16 s (bands at 57 k-points) to 17 s (bands at 63 k-points) on 16 vCPUs (AMD EPYC), summing to 50 s.", "Together these used 1.7 vCPU-hours."]}}